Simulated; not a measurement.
{"material": "amorphous Si₅₅Al₄₅ oxynitride with 38% N", "nominal_atomic_percent": {"Al": 18.06, "N": 22.75, "O": 37.12, "Si": 22.07}, "how_its_cells_were_made": "The learned potential PET-MAD-S 1.6 cooled 6 melts of about 100 atoms (starting temperature 3800 to 4300 K) at 83 to 95 K/ps, with its pressure corrected to DFT's, to 45% of their starting temperature, and then to 300 K in a few ps. VASP, in r²SCAN+rVV10 without spin, then relaxed each glass's atoms and volume at 0 K. Springs kept the hot anions from pairing. So fast a quench leaves more disorder than a real glass has, and the composition may really crystallise or unmix.", "cell": "Number 4 of 6. One cell's values scatter about the glass's.", "atoms_in_the_cell": {"Al": 18, "N": 22, "O": 36, "Si": 21}, "structure": {"method": "A learned potential's quench, last relaxed in r²SCAN+rVV10 by our DFT code.", "cubic_cell_side_angstrom": 10.302, "positions_angstrom": {"Al": [[7.09, 10.23, 7.4], [0.44, 9.84, 0.87], [2.43, 1.7, 2.98], [0.64, 3.51, 7.97], [4.45, 6.99, 2.39], [9.66, 5.5, 1.44], [9.97, 9.43, 7.76], [6.25, 8.99, 9.53], [3.07, 2.18, 10.14], [3.11, 9.33, 9.39], [5.89, 6.03, 5.06], [0.25, 3.73, 3.39], [4.7, 3.09, 1.95], [8.47, 5.23, 6.93], [0.86, 0.97, 5.18], [8.17, 3.43, 9.46], [5.16, 5.35, 7.68], [0.66, 7.98, 4.05]], "N": [[3.83, 1.4, 1.6], [7.59, 5.67, 5.38], [8.53, 9.47, 6.54], [8.1, 5.02, 0.26], [5.49, 5.83, 1.34], [7.38, 9.45, 3.84], [1.21, 5.3, 7.79], [1.06, 2.14, 6.88], [1.19, 9.95, 6.65], [5.13, 3.64, 7.05], [0.77, 7.98, 8.16], [8.94, 9.95, 1.32], [0.42, 6.46, 0.23], [7.38, 0.04, 9.18], [9.1, 2.12, 10.28], [6.5, 3.55, 2.36], [4.9, 6.64, 6.42], [4.87, 9.3, 5.33], [3.15, 6.69, 1.06], [0.94, 2.22, 3.87], [4.66, 9.41, 10.3], [1.58, 7.31, 5.55]], "O": [[1.04, 8.16, 2.35], [7.13, 7.55, 9.95], [1.37, 2.98, 9.68], [8.1, 5.91, 2.56], [3.81, 3.85, 0.57], [5.79, 7.22, 3.74], [4.26, 5.73, 9.08], [6.99, 2.81, 5.03], [10.19, 9.71, 4.38], [5.87, 8.88, 7.75], [3.45, 6.19, 3.6], [9.07, 6.39, 8.39], [6.92, 5.51, 8.13], [9.23, 7.52, 4.4], [8.28, 1.55, 3.12], [9.97, 5.33, 5.7], [4.75, 9.07, 2.63], [3.3, 3.48, 3.1], [1.12, 1.22, 1.25], [6.57, 2.99, 9.27], [6.18, 1.36, 7.06], [4.71, 1.82, 4.73], [0.1, 5.62, 3.23], [3.51, 0.8, 6.77], [2.67, 0.37, 4.26], [9.12, 3.83, 7.98], [4.96, 4.45, 4.68], [10.04, 10.13, 9.4], [8.85, 3.93, 3.82], [4.3, 1.97, 9.0], [6.38, 0.45, 1.71], [1.83, 8.86, 0.25], [0.16, 3.79, 1.56], [3.31, 8.52, 7.63], [2.22, 4.64, 5.29], [2.33, 0.59, 9.05]], "Si": [[1.25, 5.69, 6.11], [1.65, 7.37, 1.01], [4.77, 8.24, 6.74], [0.3, 2.49, 0.57], [7.72, 6.23, 9.37], [7.58, 2.93, 3.54], [4.13, 5.49, 0.34], [3.39, 4.73, 4.17], [4.83, 10.29, 1.4], [8.73, 9.08, 4.91], [5.56, 2.42, 8.17], [0.42, 6.48, 8.8], [8.66, 0.46, 10.1], [1.76, 8.34, 6.88], [7.81, 0.15, 2.47], [6.94, 5.07, 1.65], [3.96, 0.48, 5.27], [8.88, 5.75, 4.24], [5.49, 3.02, 5.56], [2.03, 0.94, 7.46], [5.78, 8.84, 3.95]]}}, "density": {"method": "The volume that VASP's r²SCAN+rVV10 gave after the learned potential's quench.", "known_error": "It was 4% from the measured density (root mean square) in 45 oxide glasses and dense films.", "g_per_cm3": 2.98}, "thermal_conductivity": {"method": "Calculated by the harmonic theory of Allen and Feldman, in r²SCAN+rVV10 without spin, by our plane-wave PAW DFT code. That relaxed the cell's atoms again at its volume, to 0.003 eV/Å, and found its force constants by perturbation theory, at 500 eV and Γ. They were interpolated to 4×4×4 wavevectors, with the long-ranged forces of the Born charges. A mode's diffusivity sums its couplings to the others by the heat flux, and we gave that sum's delta function a Gaussian's standard deviation of 1.7 meV, which is four spacings of the lower half of the modes. The modes have Bose–Einstein statistics, and the structure is frozen at every temperature. Anharmonicity, the long free paths of sound waves, any electrons' heat and a film's interfaces are left out.", "known_error": "It usually reads low, and it failed its check on films. For about 55 bulk oxide glasses at room temperature, it gave a median 0.8 of the measured value, and 0.65 to 1.1 for eight in ten. About a quarter of those were measured as diffusivities, which we multiplied by our own heat capacities. For 19 oxide and nitride films the median was 0.8 too, but that range was 0.5 to 1.6, and it predicted the changes between one laboratory's films no better than assuming none. In–Zn and In–Ga–Zn oxides read 0.45 to 0.75, and no oxide of Hf or Zr could be checked. Other temperatures are nearly unchecked, and the cold values can be much lower still, as Si₃N₄'s was at 100 K.", "cautions": ["Some of these results are doubtful; see the notes after them."], "at_300_k_w_per_m_k": 1.31, "along_x_y_and_z_at_300_k_w_per_m_k": [1.28, 1.21, 1.43], "by_temperature_w_per_m_k": {"100 K": 0.511, "150 K": 0.804, "200 K": 1.02, "250 K": 1.19, "300 K": 1.31, "400 K": 1.47, "500 K": 1.56, "600 K": 1.62}, "notes_on_the_results": {"cautions": ["In this cell, halving or doubling the Gaussian changes the value at 100 K by 11%."]}}, "dielectric_response": {"method": "Perturbation theory in r²SCAN+rVV10 by our DFT code, on a shifted 2×2×2 mesh, with the ions' part from the harmonic modes at Γ. One soft mode can dominate that part in a cell.", "known_error": "These weren't themselves checked against measurements. In 356 oxide cells both constants were a median 2% above those of a method in VASP, whose static constant erred by about 25% against measured oxides. That one was 1.6 to 1.8 times too high for five of nine films with much La or Zr, and only 0.4 to 0.6 of the four highest measured constants, those of Nb₂O₅, SrTa₂O₆, LaLuO₃ and a bismuth borate.", "electronic_dielectric_constant": 3.18, "static_dielectric_constant": 8.38, "mean_born_charges_e": {"Al": 2.8, "N": -2.2, "O": -1.93, "Si": 3.21}}, "run_times": ["r²SCAN+rVV10 relaxation, perturbation theory with a field and Allen–Feldman sums in our DFT code (97 atoms): 363 s on 16 vCPUs (AMD EPYC)."]}